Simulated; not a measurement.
{"film": "amorphous In–Sc oxide (In:Sc = 5:1)", "defect": "one H in an oxygen vacancy", "series": "Single H atoms in oxygen vacancies in amorphous In–Sc oxide (In:Sc = 5:1), from site to site", "method": "Plane-wave PAW DFT in our DFT code, at the one k-point (¼, ¼, ¼) and at the film's own fixed lattice. r²SCAN found the structures, with the middle of a smooth cutoff at 330 eV in the searches and then at 540 eV. HSE06, DD-PBE0 and HISS are single points at those structures, at 510 eV. DD-PBE0 has 1/ε∞ = 0.246 of exact exchange, by the film's calculated ε∞, and HISS is a double range-separated hybrid. An even number of electrons was relaxed without spin, and then tested for a lower magnetic state in r²SCAN, but in the hybrids only at saddles with a narrow gap. \"HSE06, relaxed\" is no single point, but has each structure converged again in HSE06. At each charge DFT relaxed starting structures about the site, and for a full shell that stayed there a learned potential proposed more. The lowest form at the site was taken, which needn't be the lowest in the cell. Where hops were searched, it then settled, step by step, into any lower minimum that it reaches with its electrons kept, either over less than 0.2 eV or, if that minimum is no hop away, by a way no higher than its lowest hop. Values are for the settled form unless they say otherwise. Only forms with the H on metal were searched, and a hydroxyl beside trapped electrons may lie lower, as one did by 1.1 eV in r²SCAN in a cell of amorphous SnO₂. Further electrons count as the defect's if a metal within 4.2 Å of the H has a good share of them, so their trap may be a new bond beside it. Some starts at −1 moved metals, an O or the H by 1 to 3 Å to make room for one, and how fast such a form arises is unknown. The learned potential followed up only the first round of those starts, and only where that gave a new or lower form. A formation energy has the Fermi level at the conduction edge, counts O from ½O₂ and H from ½H₂ at rest, and has Kumagai and Oba's correction for a charge's images. A level (q/q′) is the Fermi level at which those charges tie. Levels are counted from the same method's conduction edge in the perfect cell, with its atoms at rest, so a negative one is in the gap and a positive one in the band. That edge is at Γ, from a 2×2×2 mesh. Electrons that spread over more than a quarter of the atoms are the band's, and give no value. Atoms' shares and charges, lengths and harmonic wavenumbers are r²SCAN's. A free energy adds the ideal gas and three modes for each atom that comes or goes, and no other change in the film's vibrations or edges. To see whether the glass itself had relaxed, each full shell's form was undone, with any missing O put back in the best of up to 25 holes. A form one hop away wasn't, and may include such a gain. It's the end of one of the lowest few hops, and others may end lower. A metal counts as bonded to O and to H within 2.65 and 2.45 Å for In and 2.7 and 2.5 Å for Sc. A bond to O is broken or made if it passes that by 0.15 Å on both sides. Coordinates are in Å from the O, the vacant site, the H or the middle of two H.", "film's_making": "The film is modelled by 6 cubic and periodic cells of 150 atoms, with no surface and no hydrogen of their own. They're fully oxidised (In at +3, Sc at +3), so no cation dopes them, and they have no carriers. A learned potential cooled each from a melt, at 30 K/ps from 1,900 to 700 K, at no pressure. Its cations began mixed at random, and cells so small can't show whether they would separate. 2 more of this film's cells were dropped for beginning to crystallise. r²SCAN relaxed the cells to zero pressure, though a cube keeps a shear stress, mostly of 1 to 2 GPa, and aged them: it put a vacancy (neutral, and +2) or a proton at each O, or a hydride beside each metal atom, relaxed, undid that and relaxed again, and kept forms that were over 0.04 eV lower with no O–O or metal–metal bond. A wider search can still find lower ones. A sputtered or ALD film isn't made so, and its structure may differ.", "known_errors": "A random sample of defects was repeated, across some tens of amorphous oxides of In or Sn with various other cations. At the same structures, 34 r²SCAN levels differed in VASP by 0.03 eV, and 70 formation energies by 0.05 (root mean squares; 2 and 4% of the gap). From each method's conduction edge, 136 levels lay on average 0.53 eV higher in r²SCAN than in the RPA with G₀W₀'s edge, and 0.38 higher in HSE06 (20 and 14% of G₀W₀'s gap). DD-PBE0's and HISS's differed from the RPA's by 2 and 4% of it (root mean squares), though their gaps are 19 and 23% wider. None of those was a one-electron level, or that of a hydroxyl's own search. The following tests are of the same methods in amorphous In–Ga–Zn oxides, and not in this film. At 34 sites r²SCAN's search was repeated with twice the effort and another seed. Of their 60 forms, 49 kept their energy within 0.05 eV. Seven came out lower, by up to 0.4 eV (about 30% of r²SCAN's gap), and four higher, by up to 0.75. Forms in five compositions were relaxed again in cells eight times as large, in r²SCAN at the lower cutoff and with no new search. Some bare vacancies then gave their electrons to the band, and fell by 0.4 to 1.5 eV (30% of r²SCAN's gap or more), so the small cell can hold forms that a film wouldn't. They were all three neutral ones whose filled level lay within 0.3 eV of the conduction edge, three of 13 from there to 0.7, and seven of nine at +1 within 0.6, but none of 13 deeper forms. With electrons kept at the defect, 39 levels moved by 0.05 eV (root mean square; 4% of that gap), and 81 formation energies by 0.06, but 20 others, in which more than five atoms move over 0.5 Å, by 0.18 (15%). Those tests were made before starts that rearrange the film were added at −1. With about twice the starts, that form's energy then stayed within 0.05 eV at 11 of 16 sites, fell at two, by up to 0.7 eV (about half of r²SCAN's gap), and rose at three, by up to 0.5. In cells eight times as large, 20 forms with two electrons trapped beside one H were relaxed again too. Five of the nine whose filled level lay over r²SCAN's conduction edge or within 0.3 eV of it gave them to the band, but none of 11 deeper ones. With their electrons kept, their levels moved by 0.05 eV (root mean square; 3% of r²SCAN's gap).", "lab_check": "Nothing that this method gives for defects in this film has been checked against measurements. Against six measured amorphous oxides with Sn or Mg, HSE06's gaps were on average 31% too narrow, and HISS's and DD-PBE0's 12 and 15% off (root mean squares). What follows is of the same method in oxides of In, Ga and Zn alone. We found no measured thermodynamic level or formation energy of this defect in an amorphous film, so those and their trends with composition are unchecked. In crystalline ZnO, r²SCAN makes H on an O site a shallow donor, as is observed. Five of hydrogen's harmonic wavenumbers in crystalline ZnO and In₂O₃ were 5.3% from measured ones in r²SCAN (root mean square, with the stretches' anharmonicity taken out), which just misses our bar of 5%. This defect's two were 8% low and 5% high. HSE06's gap of amorphous InGaZnO₄ is 21% under measured ones, and DD-PBE0's and HISS's are 8 to 9% over.", "cell": {"atoms": "In50 Sc10 O90", "side_Å": 12.56, "film's_density_g/cm³": 6.45}, "site": "cell 5, site 82 (In2Sc2), an O that was chosen at random, apart from its cell's others", "that_O_in_the_perfect_film": {"its_metals_(and_how_many_O_each_has)": "Sc at 2.07 Å (6 O), Sc at 2.16 Å (6 O), In at 2.16 Å (6 O), In at 2.24 Å (6 O)", "Bader_charge_e": -1.33, "electron's_potential_energy_over_the_mean_at_O_eV": 0.42, "atoms_within_3.5_Å_xyz": "O 0.00 0.00 0.00; Sc 0.45 -0.64 -1.92; Sc -0.78 1.73 1.03; In -0.77 -1.50 1.35; In 2.22 0.12 0.30; O 1.35 1.85 1.22; O 2.04 -1.70 -0.79; O -1.47 0.33 2.32; O -0.70 0.95 -2.63; O -0.42 -2.92 -0.36; O 2.27 0.46 -1.93; O -2.71 -1.52 0.43; O -2.90 1.25 -0.21; O 0.77 -1.74 2.85; O -0.87 -1.80 -2.84"}, "cell's_gap_eV": {"r²SCAN": 1.55, "HSE06": 2.47, "DD-PBE0": 3.13, "HISS": 3.33, "HSE06, relaxed": 2.5}, "calculated_static_permittivity_in_the_correction": 18.0, "charges": [{"charge": "+1", "starting_structures": "27", "hydrogen_is": "H on metal", "hydrogen": [{"nearest_O_Å": 2.546, "its_metals": "In at 1.95 Å (5 O), In at 2.20 Å (5 O), Sc at 2.28 Å (5 O)", "Bader_charge_e": -0.56}], "from_the_chosen_site_Å": 0.24, "film's_change": {"furthest_move": "Sc by 0.34 Å"}, "atoms_within_3.5_Å_xyz": "H 0.00 0.00 0.00; In -0.85 -1.25 1.24; In 2.17 0.31 0.20; Sc 0.44 -0.67 -2.14; O 1.15 1.98 1.11; O 1.96 -1.51 -0.85; Sc -0.97 2.19 1.17; O -0.49 -2.63 -0.51; O -1.57 0.56 2.21; O -0.79 0.95 -2.63; O 2.14 0.66 -1.96; O -2.79 -1.28 0.30; O 0.67 -1.52 2.75; O -2.97 1.49 -0.26", "H's_wavenumbers_cm⁻¹": [1189, 925, 724], "formation_energy_eV": {"r²SCAN": 3.13, "HSE06": 3.12, "DD-PBE0": 3.42, "HISS": 3.72, "HSE06, relaxed": 3.15}, "of_which_the_images'_correction_in_r²SCAN_eV": 0.07, "a_lower_form_one_hop_away": {"hop": "H moves among the metals", "barrier_in_r²SCAN_eV": 1.49, "formation_energy_eV": {"r²SCAN": 2.88, "HSE06": 2.85, "DD-PBE0": 3.15, "HISS": 3.44, "HSE06, relaxed": 2.82}}, "to_add_for_a_free_energy_eV": {"for its H, against 0.05 bar of H₂": {"100 °C": 0.29, "250 °C": 0.41}, "note": "Those two gases can't be in equilibrium together. In H₂, water sets a far lower potential for O, which wasn't calculated."}}, {"charge": "0", "starting_structures": "3, of which 2 gave electrons to the conduction band", "hydrogen_is": "H on metal", "hydrogen": [{"nearest_O_Å": 2.488, "its_metals": "In at 1.95 Å (5 O), In at 1.97 Å (5 O)", "Bader_charge_e": -0.49}], "trapped_electrons": {"of_the_highest_filled_level": "In with 4 O has 20% (and gains 0.38 e), In with 4 O has 19% (and gains 0.36 e)", "closest_of_those_metals": "In–In at 2.99 Å, against 3.18 in the perfect film"}, "from_the_chosen_site_Å": 0.35, "film's_change": {"furthest_move": "O by 2.26 Å", "move_over_0.5_Å": "12 O, 1 In and 2 Sc", "bonds_broken": "10 In–O and 1 Sc–O", "bonds_made": "5 In–O and 2 Sc–O"}, "trapped_electrons'_Kohn–Sham_level_eV": {"r²SCAN": -0.94, "HSE06": -1.53, "DD-PBE0": -2.18, "HISS": -2.19, "HSE06, relaxed": -1.4}, "formation_energy_eV": {"r²SCAN": 6.48, "HSE06": 6.26, "DD-PBE0": 6.27, "HISS": 6.61, "HSE06, relaxed": 6.21}}, {"charge": "−1", "starting_structures": "77, of which 64 gave electrons to the conduction band and 2 trapped their charge elsewhere in the film", "hydrogen_is": "H on metal", "hydrogen": [{"nearest_O_Å": 2.301, "its_metals": "In at 1.95 Å (3 O), In at 1.99 Å (5 O), Sc at 2.12 Å (4 O)", "Bader_charge_e": -0.51}], "trapped_electrons": {"of_the_highest_filled_level": "In with 4 O has 22% (and gains 0.70 e), In with 3 O has 14% (and gains 0.54 e)", "closest_of_those_metals": "In–In at 3.07 Å, against 4.05 in the perfect film"}, "from_the_chosen_site_Å": 0.45, "film's_change": {"furthest_move": "O by 2.74 Å", "move_over_0.5_Å": "7 O, 3 In and 1 Sc", "bonds_broken": "8 In–O and 2 Sc–O", "bonds_made": "4 In–O and 1 Sc–O"}, "atoms_within_3.5_Å_xyz": "H 0.00 0.00 0.00; In 1.90 -0.46 -0.02; In -0.98 -1.44 0.96; Sc -0.66 1.80 0.91; O -1.02 -1.71 -1.15; O 1.41 1.65 0.86; O -1.11 0.37 2.27; O 2.09 -0.02 -2.15; O 0.70 -1.82 2.29; Sc 0.24 -1.18 -2.82; O -0.67 0.68 -3.06; O -2.99 1.06 -0.61; O -1.30 3.13 -0.47", "H's_wavenumbers_cm⁻¹": [1259, 1061, 791], "trapped_electrons'_Kohn–Sham_level_eV": {"r²SCAN": -0.19, "HSE06": -0.64, "DD-PBE0": -1.27, "HISS": -1.07, "HSE06, relaxed": -1.07}, "formation_energy_eV": {"r²SCAN": 5.55, "HSE06": 5.34, "DD-PBE0": 5.05, "HISS": 5.57, "HSE06, relaxed": 5.23}, "of_which_the_images'_correction_in_r²SCAN_eV": 0.02, "to_add_for_a_free_energy_eV": {"note": "Those two gases can't be in equilibrium together. In H₂, water sets a far lower potential for O, which wasn't calculated."}}], "level_(+1/−1)_from_the_conduction_edge_eV": {"r²SCAN": 1.21, "HSE06": 1.11, "DD-PBE0": 0.81, "HISS": 0.92, "HSE06, relaxed": 1.04}, "that_level_with_the_lower_forms_one_hop_away_eV": {"r²SCAN": 1.34, "HSE06": 1.25, "DD-PBE0": 0.95, "HISS": 1.06, "HSE06, relaxed": 1.2}, "stable_charge_at_the_conduction_edge,_before_any_hop": {"r²SCAN": "+1", "HSE06": "+1", "DD-PBE0": "+1", "HISS": "+1", "HSE06, relaxed": "+1"}, "those_methods_agree_on_it": true, "formation_energy_of_this_site's_vacancy_with_no_H,_before_any_settling_elsewhere,_by_charge_eV": {"+2": {"r²SCAN": 2.09, "HSE06": 2.19, "DD-PBE0": 2.79, "HISS": 3.19, "HSE06, relaxed": 2.2}}, "energy_of_filling_it_from_H₂,_for_each_H,_with_electrons_at_the_conduction_edge_eV": {"from charge +2 to +1": {"r²SCAN": 1.04, "HSE06": 0.93, "DD-PBE0": 0.63, "HISS": 0.53, "HSE06, relaxed": 0.95}}, "notes": ["At charge 0, the form given is a separate and much higher structure, and not the lowest charge's form with one electron fewer, so no level is taken from it.", "At charge −1, in r²SCAN, the highest filled level lies over the conduction edge or within 0.3 eV of it, so in a larger cell the band may take its electrons.", "At charge −1, the film doesn't go back once the defect is undone, but in r²SCAN stays 0.77 eV over where it began."], "note_on_the_runs": "A run of rough relaxations has up to four, with the time of all and the steps of the longest.", "run_times": ["rough r²SCAN relaxations of a search, in our DFT code, 48 runs (150 atoms): 55 to 2,076 s each on 4 vCPUs (AMD EPYC, AMD EPYC 9755, Intel Xeon).", "relaxations with a learned potential, and not DFT (150 atoms): 8 s on one shared H100.", "r²SCAN relaxation and single point, in our DFT code, 5 runs (150 atoms): 186 to 462 s each on 8 vCPUs (AMD EPYC, AMD EPYC 9755).", "single points in HSE06, DD-PBE0, HISS, with the search for lower states, in our DFT code, 2 runs (150 atoms): 703 to 1,344 s each on 16 vCPUs (AMD EPYC, Intel Xeon).", "HSE06 relaxation and single point, in our DFT code, 2 runs (150 atoms): 525 to 812 s each on 16 vCPUs (Intel Xeon).", "r²SCAN force constants by finite differences, in our DFT code, 3 runs (150 atoms): 152 to 394 s each on 8 vCPUs (AMD EPYC, Intel Xeon).", "single points in HSE06, DD-PBE0, HISS, with the search for lower states, in our DFT code, 2 runs (150 atoms): 57 to 126 s each on one H100.", "HSE06 relaxation and single point, in our DFT code, 2 runs (150 atoms): 24 to 56 s each on one H100.", "the molecule O₂ in each method, in our DFT code (2 atoms): 246 s on 8 vCPUs (AMD EPYC).", "the molecule H₂ in each method, in our DFT code (2 atoms): 141 s on 8 vCPUs (AMD EPYC).", "single points in r²SCAN, HSE06, DD-PBE0, HISS, with the search for lower states, in our DFT code (150 atoms): 1,835 s on 32 vCPUs (AMD EPYC).", "single points in HSE06, with the search for lower states, in our DFT code (150 atoms): 34 s on one H100."]}